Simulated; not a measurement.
{"formula": "Hf2PtZn", "space_group": "Amm2", "property": "orbital make-up of the electronic states", "method": {"name": "r²SCAN, with Löwdin's projections of the states", "program": "our DFT code", "known_error": "In our tests on 61 crystals, our DFT code and VASP agreed within 0.05 eV on a centre and 1 point on a share nine times in ten, but another choice of orbitals often changes a share by 10 to 60% of itself, and typically moves a centre by 0.1 eV, or by 0.3 for an early metal's d and 0.7 for a metal's p."}, "notes": ["Our DFT code projects the states on free atoms' orbitals, made orthogonal by Löwdin's method, and our own script averages over energy, so counts and shares are approximate.", "A shell's centre is the mean energy of the middle 80% of its filled states, over all its element's atoms, and its marks are the means around their 10% and 90% points. Its count includes its share of the bonds, so a formally empty shell has one too.", "In our tests against measurement (in arXiv:1505.05245 and arXiv:2007.11150), r²SCAN put the d states of Zn and Cd 1.6 to 3.2 eV too high.", "Energies are from the Fermi level, and states are counted down to −12 eV, or −17 for Hf 5d and Zn 3d. A shell may have gaps between its marks, so its centre is a mean and needn't be a level. Weight in a distant band can pull a mark far out, and the centre too.", "Densities of states are of both spins, and are converged to about 5%, except beside narrow peaks and in dips. Those at the Fermi level are averaged over about 0.1 eV, so beside a steep edge they take in its tail.", "The rest of the states lies in shells that aren't named, such as most elements' outer s, or in no orbital, as between the atoms. Most metals' empty p shells aren't projected on, so their neighbours' counts and shares take in part of that weight.", "These states are calculated without spin–orbit coupling, which would split Hf 5d and Pt 5d."], "values": {"filled_shells": {"Hf 5d": {"electrons_per_atom": 3.2, "centre_eV": -2.39, "lower_mark_eV": -5.7, "upper_mark_eV": -0.3}, "Pt 5d": {"electrons_per_atom": 8.8, "centre_eV": -4.31, "lower_mark_eV": -5.4, "upper_mark_eV": -2.8}, "Zn 3d": {"electrons_per_atom": 9.9, "centre_eV": -7.5, "lower_mark_eV": -7.6, "upper_mark_eV": -7.1}}, "states_at_the_fermi_level_per_eV_per_atom": 0.71, "mean_states_per_eV_per_atom_in_ranges_from_the_fermi_level": {"−1.5 to 0 eV": 0.66, "−0.3 to 0 eV": 0.78, "0 to 0.3 eV": 0.6, "0 to 1.5 eV": 0.72}, "shares_at_the_fermi_level_percent": {"Hf 5d": 69, "Pt 5d": 8, "Zn 3d": 1, "the rest": 22}, "states_at_the_fermi_level_per_eV_per_atom_of_its_element": {"Hf 5d": 0.97, "Pt 5d": 0.23, "Zn 3d": 0.024}}, "structure": {"cell": {"a": 4.227, "b": 3.396, "c": 10.244}, "sites": [["Hf", "2a", 0, 0, 0], ["Hf", "2b", 0.5, 0, 0.2951], ["Pt", "2a", 0, 0, 0.7296], ["Zn", "2b", 0.5, 0, 0.5659]], "relaxed_in": "r²SCAN", "starting_structure": "a calculated one from the Alexandria database"}, "ground_state": {"method": "r²SCAN", "program": "our DFT code", "energy_above_hull_meV_per_atom": 50, "magnetic_order": "none"}, "notes_on_the_results": {"notes": ["Within 1.5 eV of the Fermi level the density of states, per eV and atom and averaged over about 0.1 eV, is highest (0.89) at +0.80 eV. Within 1.5 eV of the Fermi level it is lowest (0.43) at −1.05 eV."]}, "run_times": {"this_property": ["Our DFT code, r²SCAN single point with density of states (4 atoms, 1,089 k-points, 6,400-point k-mesh for the density of states): 35 s on 16 vCPUs (AMD EPYC)."]}}